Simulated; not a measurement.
{"material": "amorphous Al₂Ti₂O₇ on GaN", "family": "amorphous insulators on GaN and silicon carbide", "design": {"channel": "GaN", "host": "Ti", "guest": "Al", "share": 0.5, "nitrogen": 0}, "what": "one periodic stack of amorphous Al₂Ti₂O₇ and GaN(0001), with two interfaces", "formula": "Al22Ga120Ti22H18N120O86", "method": "Quenched from the melt with the learned potential PET-MAD, and partly relaxed in r²SCAN with the channel's inner planes held. The barriers use this stack's line-up, HSE06 edges for the channel, and dielectric-dependent PBE0 edges for the vibrating glass. The channel is two mirrored halves, whose backs are capped with hydrogen and face each other across a gap.", "check_against_measurements": {"summary": "Barriers for holes were compared with 18 photoemission values from three groups, mostly of simple oxides on GaN. A change of insulator within one group's values was 0.63 eV off, against 1.03 eV for predicting no change, but among the metal oxides alone it was hardly better than predicting no change. Barriers for electrons failed the same check (1.6 eV off, no better than no change), and oxynitrides, the interface's own dipole and the other properties are unchecked.", "properties": {"barrier for holes": {"bar": "missed, with an error in a change of 0.63 eV, where 0.5 was allowed and predicting no change gives 1.03", "least_change_taken_as_resolved": "0.65 eV"}}, "failed": {"barrier for electrons": "an error in a change of 1.63 eV, against a bar of 0.50 and 1.60 for predicting no change"}}, "known_limit": "Against 12 measured cases on GaN and SiC, ten of this method's conduction edges were within about 0.8 eV, as often high as low. MgO's was about 3 eV too low, and that of an oxide of Al and Ti 1.5 eV too high. So a change in the barrier for electrons between insulators was no better than predicting none.", "caveats": ["By our own rule, a cell is partly crystallised if its cations' strongest Bragg peak is over half a perfect crystal's. Glassy ones have 0.15 to 0.4 of it, and some lie between.", "The hybrid's gaps of these glasses can miss those of real films by about 2 eV either way. Silica's is 9.9 eV against a measured 8.9 (Afanas'ev and Stesmans, 2000), and MgO's barriers on GaN are 2.3 eV for holes and 0.1 for electrons, against a measured 1.2 and 2.8 (Supardan and colleagues, 2019)."], "why_null": "On GaN, this method put the conduction edge about 3 eV too low for MgO, and 1.5 eV too high for an oxide of Al and Ti, so it gives no barrier for electrons for insulators like those.", "against_photoemission": "This very pair wasn't compared. In the check's Al₀.₆₄Ti₀.₃₆O₁.₆₈ on GaN, the insulator's conduction edge over the channel's valence edge is 1.55 eV above one group's measured value, and the barrier for holes is 0.66 eV above one group's measured value. This design may miss by another amount.", "quench_ps": 13.8, "partly_crystallised": false, "strongest_bragg_peak_of_the_cations": 0.166, "barriers_ev": {"electrons": null, "holes": 1.636}, "r2scan_gap_at_one_k_point_ev": 2.233, "largest_force_left_ev_angstrom": 0.078, "structure_from_learned_potential": {"lattice_angstrom": [[9.567, 5.524, 0.0], [-9.567, 5.524, 0.0], [0.0, 0.0, 46.13]], "sites_fractional": [["Ga", 0.9923, 0.4963, 0.608], ["Ga", 0.1649, 0.8271, 0.6113], ["Ga", 0.9997, 0.9998, 0.6067], ["Ga", 0.1631, 0.3322, 0.6055], ["Ga", 0.3278, 0.6584, 0.6116], ["Ga", 0.331, 0.1675, 0.6066], ["Ga", 0.5046, 0.5004, 0.6099], ["Ga", 0.6701, 0.8354, 0.6067], ["Ga", 0.4973, 0.0013, 0.6073], ["Ga", 0.6687, 0.3311, 0.6093], ["Ga", 0.8342, 0.6656, 0.6062], ["Ga", 0.8312, 0.1626, 0.6071], ["N", 0.1651, 0.6623, 0.5954], ["N", 0.3257, 0.9956, 0.5946], ["N", 0.1654, 0.166, 0.5928], ["N", 0.336, 0.4991, 0.5953], ["N", 0.4956, 0.8294, 0.5968], ["N", 0.5025, 0.333, 0.595], ["N", 0.6664, 0.6667, 0.5934], ["N", 0.8344, 0.0004, 0.5926], ["N", 0.666, 0.1651, 0.5937], ["N", 0.8297, 0.497, 0.5932], ["N", 0.0037, 0.8336, 0.5948], ["N", 0.9952, 0.3323, 0.5938], ["Ga", 0.1668, 0.6665, 0.5529], ["Ga", 0.3313, 0.9987, 0.5523], ["Ga", 0.1666, 0.1664, 0.5512], ["Ga", 0.3349, 0.501, 0.5526], ["Ga", 0.4987, 0.8322, 0.5529], ["Ga", 0.5012, 0.3341, 0.5525], ["Ga", 0.6663, 0.6662, 0.5517], ["Ga", 0.8336, 0.0003, 0.5511], ["Ga", 0.6667, 0.1671, 0.5518], ["Ga", 0.8327, 0.4991, 0.5516], ["Ga", 0.0015, 0.8335, 0.5523], ["Ga", 0.9989, 0.3334, 0.5517], ["N", 0.0, 0.5, 0.5381], ["N", 0.1667, 0.8333, 0.5381], ["N", 0.0, 0.0, 0.5381], ["N", 0.1667, 0.3333, 0.5381], ["N", 0.3333, 0.6667, 0.5381], ["N", 0.3333, 0.1667, 0.5381], ["N", 0.5, 0.5, 0.5381], ["N", 0.6667, 0.8333, 0.5381], ["N", 0.5, 0.0, 0.5381], ["N", 0.6667, 0.3333, 0.5381], ["N", 0.8333, 0.6667, 0.5381], ["N", 0.8333, 0.1667, 0.5381], ["Ga", 0.0, 0.5, 0.4956], ["Ga", 0.1667, 0.8333, 0.4956], ["Ga", 0.0, 0.0, 0.4956], ["Ga", 0.1667, 0.3333, 0.4956], ["Ga", 0.3333, 0.6667, 0.4956], ["Ga", 0.3333, 0.1667, 0.4956], ["Ga", 0.5, 0.5, 0.4956], ["Ga", 0.6667, 0.8333, 0.4956], ["Ga", 0.5, 0.0, 0.4956], ["Ga", 0.6667, 0.3333, 0.4956], ["Ga", 0.8333, 0.6667, 0.4956], ["Ga", 0.8333, 0.1667, 0.4956], ["N", 0.1667, 0.6667, 0.4818], ["N", 0.3333, 1.0, 0.4818], ["N", 0.1667, 0.1667, 0.4818], ["N", 0.3333, 0.5, 0.4818], ["N", 0.5, 0.8333, 0.4818], ["N", 0.5, 0.3333, 0.4818], ["N", 0.6667, 0.6667, 0.4818], ["N", 0.8333, 1.0, 0.4818], ["N", 0.6667, 0.1667, 0.4818], ["N", 0.8333, 0.5, 0.4818], ["N", 0.0, 0.8333, 0.4818], ["N", 1.0, 0.3333, 0.4818], ["Ga", 0.1667, 0.6667, 0.4393], ["Ga", 0.3333, 1.0, 0.4393], ["Ga", 0.1667, 0.1667, 0.4393], ["Ga", 0.3333, 0.5, 0.4393], ["Ga", 0.5, 0.8333, 0.4393], ["Ga", 0.5, 0.3333, 0.4393], ["Ga", 0.6667, 0.6667, 0.4393], ["Ga", 0.8333, 1.0, 0.4393], ["Ga", 0.6667, 0.1667, 0.4393], ["Ga", 0.8333, 0.5, 0.4393], ["Ga", 0.0, 0.8333, 0.4393], ["Ga", 1.0, 0.3333, 0.4393], ["N", 0.0, 0.5, 0.4255], ["N", 0.1667, 0.8333, 0.4255], ["N", 0.0, 0.0, 0.4255], ["N", 0.1667, 0.3333, 0.4255], ["N", 0.3333, 0.6667, 0.4255], ["N", 0.3333, 0.1667, 0.4255], ["N", 0.5, 0.5, 0.4255], ["N", 0.6667, 0.8333, 0.4255], ["N", 0.5, 0.0, 0.4255], ["N", 0.6667, 0.3333, 0.4255], ["N", 0.8333, 0.6667, 0.4255], ["N", 0.8333, 0.1667, 0.4255], ["Ga", 0.0, 0.5, 0.383], ["Ga", 0.1667, 0.8333, 0.383], ["Ga", 0.0, 0.0, 0.383], ["Ga", 0.1667, 0.3333, 0.383], ["Ga", 0.3333, 0.6667, 0.383], ["Ga", 0.3333, 0.1667, 0.383], ["Ga", 0.5, 0.5, 0.383], ["Ga", 0.6667, 0.8333, 0.383], ["Ga", 0.5, 0.0, 0.383], ["Ga", 0.6667, 0.3333, 0.383], ["Ga", 0.8333, 0.6667, 0.383], ["Ga", 0.8333, 0.1667, 0.383], ["N", 0.1667, 0.6667, 0.3692], ["N", 0.3333, 1.0, 0.3692], ["N", 0.1667, 0.1667, 0.3692], ["N", 0.3333, 0.5, 0.3692], ["N", 0.5, 0.8333, 0.3692], ["N", 0.5, 0.3333, 0.3692], ["N", 0.6667, 0.6667, 0.3692], ["N", 0.8333, 1.0, 0.3692], ["N", 0.6667, 0.1667, 0.3692], ["N", 0.8333, 0.5, 0.3692], ["N", 0.0, 0.8333, 0.3692], ["N", 1.0, 0.3333, 0.3692], ["H", 0.3333, 1.0, 0.347], ["H", 0.1667, 0.1667, 0.347], ["H", 0.3333, 0.5, 0.347], ["H", 0.5, 0.8333, 0.347], ["H", 0.6667, 0.6667, 0.347], ["H", 0.6667, 0.1667, 0.347], ["H", 0.8333, 0.5, 0.347], ["H", 0.0, 0.8333, 0.347], ["H", 1.0, 0.3333, 0.347], ["Ga", 0.9966, 0.504, 0.9946], ["Ga", 0.1691, 0.8345, 0.0008], ["Ga", 0.0023, 0.0019, 0.0012], ["Ga", 0.1707, 0.3341, 0.997], ["Ga", 0.3363, 0.6667, 0.0009], ["Ga", 0.3302, 0.1645, 0.0052], ["Ga", 0.4985, 0.4954, 0.001], ["Ga", 0.6685, 0.8341, 0.9995], ["Ga", 0.5026, 0.0061, 0.9986], ["Ga", 0.6689, 0.3349, 0.0028], ["Ga", 0.8402, 0.6731, 0.0001], ["Ga", 0.8319, 0.1655, 0.0002], ["N", 0.1669, 0.6654, 0.0125], ["N", 0.3355, 0.9982, 0.0153], ["N", 0.1634, 0.1695, 0.0152], ["N", 0.3335, 0.4973, 0.0142], ["N", 0.5034, 0.8385, 0.0129], ["N", 0.5003, 0.3324, 0.0157], ["N", 0.6663, 0.665, 0.013], ["N", 0.8341, 0.9995, 0.0146], ["N", 0.6679, 0.1657, 0.0149], ["N", 0.8362, 0.5055, 0.014], ["N", 0.0038, 0.8362, 0.0148], ["N", 0.0024, 0.3373, 0.0104], ["Ga", 0.1659, 0.6656, 0.0553], ["Ga", 0.3341, 0.9988, 0.0569], ["Ga", 0.1651, 0.1675, 0.0568], ["Ga", 0.3328, 0.4988, 0.0562], ["Ga", 0.501, 0.8348, 0.0556], ["Ga", 0.5008, 0.3339, 0.0573], ["Ga", 0.6669, 0.6666, 0.0559], ["Ga", 0.8333, 1.0, 0.0563], ["Ga", 0.6665, 0.1655, 0.0565], ["Ga", 0.8351, 0.5014, 0.0559], ["Ga", 0.0006, 0.8338, 0.0566], ["Ga", 0.001, 0.3348, 0.0544], ["N", 0.0, 0.5, 0.0702], ["N", 0.1667, 0.8333, 0.0702], ["N", 0.0, 0.0, 0.0702], ["N", 0.1667, 0.3333, 0.0702], ["N", 0.3333, 0.6667, 0.0702], ["N", 0.3333, 0.1667, 0.0702], ["N", 0.5, 0.5, 0.0702], ["N", 0.6667, 0.8333, 0.0702], ["N", 0.5, 0.0, 0.0702], ["N", 0.6667, 0.3333, 0.0702], ["N", 0.8333, 0.6667, 0.0702], ["N", 0.8333, 0.1667, 0.0702], ["Ga", 0.0, 0.5, 0.1126], ["Ga", 0.1667, 0.8333, 0.1126], ["Ga", 0.0, 0.0, 0.1126], ["Ga", 0.1667, 0.3333, 0.1126], ["Ga", 0.3333, 0.6667, 0.1126], ["Ga", 0.3333, 0.1667, 0.1126], ["Ga", 0.5, 0.5, 0.1126], ["Ga", 0.6667, 0.8333, 0.1126], ["Ga", 0.5, 0.0, 0.1126], ["Ga", 0.6667, 0.3333, 0.1126], ["Ga", 0.8333, 0.6667, 0.1126], ["Ga", 0.8333, 0.1667, 0.1126], ["N", 0.1667, 0.6667, 0.1265], ["N", 0.3333, 1.0, 0.1265], ["N", 0.1667, 0.1667, 0.1265], ["N", 0.3333, 0.5, 0.1265], ["N", 0.5, 0.8333, 0.1265], ["N", 0.5, 0.3333, 0.1265], ["N", 0.6667, 0.6667, 0.1265], ["N", 0.8333, 1.0, 0.1265], ["N", 0.6667, 0.1667, 0.1265], ["N", 0.8333, 0.5, 0.1265], ["N", 0.0, 0.8333, 0.1265], ["N", 1.0, 0.3333, 0.1265], ["Ga", 0.1667, 0.6667, 0.1689], ["Ga", 0.3333, 1.0, 0.1689], ["Ga", 0.1667, 0.1667, 0.1689], ["Ga", 0.3333, 0.5, 0.1689], ["Ga", 0.5, 0.8333, 0.1689], ["Ga", 0.5, 0.3333, 0.1689], ["Ga", 0.6667, 0.6667, 0.1689], ["Ga", 0.8333, 1.0, 0.1689], ["Ga", 0.6667, 0.1667, 0.1689], ["Ga", 0.8333, 0.5, 0.1689], ["Ga", 0.0, 0.8333, 0.1689], ["Ga", 1.0, 0.3333, 0.1689], ["N", 0.0, 0.5, 0.1828], ["N", 0.1667, 0.8333, 0.1828], ["N", 0.0, 0.0, 0.1828], ["N", 0.1667, 0.3333, 0.1828], ["N", 0.3333, 0.6667, 0.1828], ["N", 0.3333, 0.1667, 0.1828], ["N", 0.5, 0.5, 0.1828], ["N", 0.6667, 0.8333, 0.1828], ["N", 0.5, 0.0, 0.1828], ["N", 0.6667, 0.3333, 0.1828], ["N", 0.8333, 0.6667, 0.1828], ["N", 0.8333, 0.1667, 0.1828], ["Ga", 0.0, 0.5, 0.2252], ["Ga", 0.1667, 0.8333, 0.2252], ["Ga", 0.0, 0.0, 0.2252], ["Ga", 0.1667, 0.3333, 0.2252], ["Ga", 0.3333, 0.6667, 0.2252], ["Ga", 0.3333, 0.1667, 0.2252], ["Ga", 0.5, 0.5, 0.2252], ["Ga", 0.6667, 0.8333, 0.2252], ["Ga", 0.5, 0.0, 0.2252], ["Ga", 0.6667, 0.3333, 0.2252], ["Ga", 0.8333, 0.6667, 0.2252], ["Ga", 0.8333, 0.1667, 0.2252], ["N", 0.1667, 0.6667, 0.2391], ["N", 0.3333, 1.0, 0.2391], ["N", 0.1667, 0.1667, 0.2391], ["N", 0.3333, 0.5, 0.2391], ["N", 0.5, 0.8333, 0.2391], ["N", 0.5, 0.3333, 0.2391], ["N", 0.6667, 0.6667, 0.2391], ["N", 0.8333, 1.0, 0.2391], ["N", 0.6667, 0.1667, 0.2391], ["N", 0.8333, 0.5, 0.2391], ["N", 0.0, 0.8333, 0.2391], ["N", 1.0, 0.3333, 0.2391], ["H", 0.3333, 1.0, 0.2612], ["H", 0.1667, 0.1667, 0.2612], ["H", 0.3333, 0.5, 0.2612], ["H", 0.5, 0.8333, 0.2612], ["H", 0.6667, 0.6667, 0.2612], ["H", 0.6667, 0.1667, 0.2612], ["H", 0.8333, 0.5, 0.2612], ["H", 0.0, 0.8333, 0.2612], ["H", 1.0, 0.3333, 0.2612], ["O", 0.7985, 0.3265, 0.9154], ["O", 0.6266, 0.2861, 0.7523], ["O", 0.0026, 0.6524, 0.6937], ["O", 0.8019, 0.84, 0.694], ["O", 0.6333, 0.7719, 0.7516], ["O", 0.8083, 0.129, 0.6471], ["Al", 0.3976, 0.473, 0.7516], ["O", 0.7213, 0.9421, 0.8068], ["O", 0.9643, 0.0512, 0.7514], ["O", 0.6961, 0.8315, 0.9596], ["Al", 0.8405, 0.6356, 0.8108], ["O", 0.5351, 0.5065, 0.7286], ["O", 0.2946, 0.7558, 0.6968], ["O", 0.8327, 0.6585, 0.6456], ["O", 0.7926, 0.4679, 0.8002], ["O", 0.991, 0.9958, 0.9606], ["O", 0.282, 0.6145, 0.6513], ["Ti", 0.9559, 0.797, 0.8739], ["O", 0.6806, 0.3212, 0.9643], ["Al", 0.633, 0.2999, 0.7164], ["O", 0.1769, 0.8739, 0.9614], ["O", 0.7393, 0.5256, 0.9195], ["O", 0.133, 0.3102, 0.6446], ["O", 0.2888, 0.3018, 0.7695], ["Ti", 0.6005, 0.7428, 0.7891], ["O", 0.1264, 0.9086, 0.8557], ["O", 0.0799, 0.5923, 0.7537], ["Al", 0.6593, 0.3028, 0.7879], ["O", 0.4435, 0.7361, 0.8035], ["Ti", 0.8874, 0.3088, 0.8829], ["O", 0.0032, 0.02, 0.6466], ["Al", 0.1071, 0.6477, 0.7915], ["O", 0.3023, 0.349, 0.8304], ["O", 0.5918, 0.0914, 0.8992], ["Ti", 0.1246, 0.2744, 0.8398], ["Ti", 0.4496, 0.1479, 0.6694], ["O", 0.8284, 0.6769, 0.743], ["O", 0.2851, 0.6927, 0.8582], ["O", 0.7077, 0.5722, 0.6902], ["O", 0.75, 0.9595, 0.9057], ["Al", 0.1208, 0.6018, 0.6679], ["O", 0.0544, 0.3076, 0.7456], ["O", 0.0968, 0.1337, 0.8656], ["O", 0.6932, 0.3341, 0.6495], ["O", 0.3715, 0.6555, 0.963], ["O", 0.0584, 0.133, 0.6948], ["Ti", 0.8625, 0.001, 0.6698], ["O", 0.9885, 0.535, 0.9568], ["Al", 0.431, 0.1361, 0.8283], ["Al", 0.8808, 0.3872, 0.8191], ["Al", 0.8276, 0.5195, 0.6692], ["O", 0.8032, 0.3866, 0.6987], ["O", 0.1636, 0.7877, 0.6513], ["Al", 0.7042, 0.6942, 0.6628], ["O", 0.0031, 0.7325, 0.7926], ["O", 0.3081, 0.1545, 0.9662], ["Ti", 0.1355, 0.9074, 0.8149], ["O", 0.0253, 0.2264, 0.8057], ["Al", 0.3311, 0.0305, 0.9455], ["O", 0.9864, 0.7193, 0.9094], ["Al", 0.9067, 0.5212, 0.9234], ["Al", 0.1515, 0.3222, 0.9213], ["Ti", 0.3432, 0.6035, 0.6912], ["Al", 0.5103, 0.469, 0.6882], ["Ti", 0.0864, 0.163, 0.7766], ["O", 0.8579, 0.7131, 0.9598], ["O", 0.8819, 0.6615, 0.8481], ["Al", 0.1715, 0.5509, 0.879], ["O", 0.8655, 0.8956, 0.8571], ["Ti", 0.6731, 0.6084, 0.9399], ["O", 0.3852, 0.1584, 0.8632], ["Al", 0.6887, 0.0611, 0.8289], ["Ti", 0.3933, 0.8153, 0.831], ["Ti", 0.8327, 0.9944, 0.9428], ["Ti", 0.026, 0.8575, 0.9368], ["Al", 0.1291, 0.4808, 0.7342], ["O", 0.5177, 0.2955, 0.8085], ["O", 0.8298, 0.1267, 0.7], ["O", 0.2135, 0.3359, 0.9576], ["O", 0.3129, 0.5541, 0.7357], ["Ti", 0.5808, 0.9329, 0.8923], ["O", 0.0875, 0.3848, 0.8619], ["O", 0.8201, 0.3617, 0.8547], ["O", 0.484, 0.0446, 0.6448], ["O", 0.9591, 0.9315, 0.9074], ["Ti", 0.4085, 0.6486, 0.9266], ["O", 0.5944, 0.1406, 0.6958], ["Al", 0.3724, 0.3021, 0.9435], ["O", 0.4928, 0.5353, 0.7856], ["O", 0.1254, 0.4915, 0.6963], ["O", 0.7468, 0.22, 0.8056], ["O", 0.2406, 0.8047, 0.8083], ["O", 0.0198, 0.9869, 0.8037], ["O", 0.7161, 0.8456, 0.6455], ["O", 0.8051, 0.1201, 0.961], ["O", 0.3006, 0.0326, 0.6903], ["O", 0.3226, 0.4059, 0.6873], ["O", 0.4669, 0.2212, 0.9256], ["O", 0.2808, 0.0669, 0.8062], ["Ti", 0.6204, 0.2089, 0.9339], ["O", 0.0526, 0.5, 0.8114], ["Al", 0.85, 0.9073, 0.8195], ["O", 0.246, 0.5029, 0.9087], ["Ti", 0.6974, 0.6947, 0.7234], ["O", 0.4242, 0.8035, 0.9114], ["O", 0.8331, 0.1285, 0.858], ["O", 0.0136, 0.5083, 0.8952], ["O", 0.5071, 0.3085, 0.6942], ["O", 0.3291, 0.1997, 0.6469], ["Ti", 0.9921, 0.6838, 0.7333], ["Al", 0.9108, 0.0454, 0.8821], ["Al", 0.4061, 0.365, 0.8009], ["O", 0.9666, 0.4974, 0.648], ["O", 0.9814, 0.2031, 0.9089], ["O", 0.5454, 0.5324, 0.6488], ["O", 0.1276, 0.8527, 0.7296], ["O", 0.5281, 0.6665, 0.6908], ["O", 0.2187, 0.9896, 0.9146], ["O", 0.5696, 0.8959, 0.8537], ["Al", 0.9696, 0.1613, 0.7232], ["O", 0.5661, 0.6445, 0.915], ["O", 0.5096, 0.4649, 0.9602], ["Ti", 0.2001, 0.846, 0.6915], ["O", 0.7516, 0.7288, 0.8067], ["Ti", 0.7582, 0.2204, 0.6768], ["Ti", 0.1985, 0.238, 0.6686], ["Ti", 0.2425, 0.1151, 0.8855], ["O", 0.5046, 0.03, 0.8247], ["O", 0.2733, 0.2689, 0.9099], ["O", 0.4857, 0.0331, 0.9586]]}, "structure_after_r2scan": {"lattice_angstrom": [[9.567, 5.524, 0.0], [-9.567, 5.524, 0.0], [0.0, 0.0, 46.13]], "sites_fractional": [["Ga", 0.9921, 0.4969, 0.6077], ["Ga", 0.1674, 0.8289, 0.6117], ["Ga", 0.0009, 0.0, 0.6068], ["Ga", 0.1642, 0.3327, 0.606], ["Ga", 0.33, 0.6607, 0.611], ["Ga", 0.3317, 0.1689, 0.6062], ["Ga", 0.5051, 0.5006, 0.6096], ["Ga", 0.6715, 0.836, 0.607], ["Ga", 0.4981, 0.0016, 0.6076], ["Ga", 0.6671, 0.331, 0.6083], ["Ga", 0.8345, 0.666, 0.6059], ["Ga", 0.8317, 0.1631, 0.608], ["N", 0.1654, 0.6633, 0.5955], ["N", 0.3272, 0.9969, 0.5947], ["N", 0.1657, 0.1668, 0.5928], ["N", 0.3362, 0.4998, 0.5953], ["N", 0.4976, 0.831, 0.5966], ["N", 0.5021, 0.3338, 0.5942], ["N", 0.6672, 0.6677, 0.5933], ["N", 0.8357, 0.0018, 0.593], ["N", 0.6674, 0.1652, 0.5939], ["N", 0.8299, 0.4974, 0.5929], ["N", 0.0051, 0.8338, 0.595], ["N", 0.9957, 0.3325, 0.5943], ["Ga", 0.1668, 0.6667, 0.5529], ["Ga", 0.3314, 0.9988, 0.5523], ["Ga", 0.1665, 0.1666, 0.5512], ["Ga", 0.3348, 0.5009, 0.5526], ["Ga", 0.4992, 0.8325, 0.5529], ["Ga", 0.5011, 0.3343, 0.5521], ["Ga", 0.6664, 0.6664, 0.5517], ["Ga", 0.8338, 0.0006, 0.5514], ["Ga", 0.6671, 0.167, 0.5519], ["Ga", 0.8327, 0.4992, 0.5514], ["Ga", 0.0018, 0.8336, 0.5524], ["Ga", 0.9988, 0.3332, 0.5519], ["N", 0.0, 0.5, 0.5381], ["N", 0.1667, 0.8333, 0.5381], ["N", 0.0, 0.0, 0.5381], ["N", 0.1667, 0.3333, 0.5381], ["N", 0.3333, 0.6667, 0.5381], ["N", 0.3333, 0.1667, 0.5381], ["N", 0.5, 0.5, 0.5381], ["N", 0.6667, 0.8333, 0.5381], ["N", 0.5, 0.0, 0.5381], ["N", 0.6667, 0.3333, 0.5381], ["N", 0.8333, 0.6667, 0.5381], ["N", 0.8333, 0.1667, 0.5381], ["Ga", 0.0, 0.5, 0.4956], ["Ga", 0.1667, 0.8333, 0.4956], ["Ga", 0.0, 0.0, 0.4956], ["Ga", 0.1667, 0.3333, 0.4956], ["Ga", 0.3333, 0.6667, 0.4956], ["Ga", 0.3333, 0.1667, 0.4956], ["Ga", 0.5, 0.5, 0.4956], ["Ga", 0.6667, 0.8333, 0.4956], ["Ga", 0.5, 0.0, 0.4956], ["Ga", 0.6667, 0.3333, 0.4956], ["Ga", 0.8333, 0.6667, 0.4956], ["Ga", 0.8333, 0.1667, 0.4956], ["N", 0.1667, 0.6667, 0.4818], ["N", 0.3333, 1.0, 0.4818], ["N", 0.1667, 0.1667, 0.4818], ["N", 0.3333, 0.5, 0.4818], ["N", 0.5, 0.8333, 0.4818], ["N", 0.5, 0.3333, 0.4818], ["N", 0.6667, 0.6667, 0.4818], ["N", 0.8333, 1.0, 0.4818], ["N", 0.6667, 0.1667, 0.4818], ["N", 0.8333, 0.5, 0.4818], ["N", 0.0, 0.8333, 0.4818], ["N", 1.0, 0.3333, 0.4818], ["Ga", 0.1667, 0.6667, 0.4393], ["Ga", 0.3333, 1.0, 0.4393], ["Ga", 0.1667, 0.1667, 0.4393], ["Ga", 0.3333, 0.5, 0.4393], ["Ga", 0.5, 0.8333, 0.4393], ["Ga", 0.5, 0.3333, 0.4393], ["Ga", 0.6667, 0.6667, 0.4393], ["Ga", 0.8333, 1.0, 0.4393], ["Ga", 0.6667, 0.1667, 0.4393], ["Ga", 0.8333, 0.5, 0.4393], ["Ga", 0.0, 0.8333, 0.4393], ["Ga", 1.0, 0.3333, 0.4393], ["N", 0.0, 0.5, 0.4255], ["N", 0.1667, 0.8333, 0.4255], ["N", 0.0, 0.0, 0.4255], ["N", 0.1667, 0.3333, 0.4255], ["N", 0.3333, 0.6667, 0.4255], ["N", 0.3333, 0.1667, 0.4255], ["N", 0.5, 0.5, 0.4255], ["N", 0.6667, 0.8333, 0.4255], ["N", 0.5, 0.0, 0.4255], ["N", 0.6667, 0.3333, 0.4255], ["N", 0.8333, 0.6667, 0.4255], ["N", 0.8333, 0.1667, 0.4255], ["Ga", 0.0, 0.5, 0.383], ["Ga", 0.1667, 0.8333, 0.383], ["Ga", 0.0, 0.0, 0.383], ["Ga", 0.1667, 0.3333, 0.383], ["Ga", 0.3333, 0.6667, 0.383], ["Ga", 0.3333, 0.1667, 0.383], ["Ga", 0.5, 0.5, 0.383], ["Ga", 0.6667, 0.8333, 0.383], ["Ga", 0.5, 0.0, 0.383], ["Ga", 0.6667, 0.3333, 0.383], ["Ga", 0.8333, 0.6667, 0.383], ["Ga", 0.8333, 0.1667, 0.383], ["N", 0.1667, 0.6667, 0.3692], ["N", 0.3333, 1.0, 0.3692], ["N", 0.1667, 0.1667, 0.3692], ["N", 0.3333, 0.5, 0.3692], ["N", 0.5, 0.8333, 0.3692], ["N", 0.5, 0.3333, 0.3692], ["N", 0.6667, 0.6667, 0.3692], ["N", 0.8333, 1.0, 0.3692], ["N", 0.6667, 0.1667, 0.3692], ["N", 0.8333, 0.5, 0.3692], ["N", 0.0, 0.8333, 0.3692], ["N", 1.0, 0.3333, 0.3692], ["H", 0.3333, 1.0, 0.347], ["H", 0.1667, 0.1667, 0.347], ["H", 0.3333, 0.5, 0.347], ["H", 0.5, 0.8333, 0.347], ["H", 0.6667, 0.6667, 0.347], ["H", 0.6667, 0.1667, 0.347], ["H", 0.8333, 0.5, 0.347], ["H", 0.0, 0.8333, 0.347], ["H", 1.0, 0.3333, 0.347], ["Ga", 0.997, 0.5048, 0.9961], ["Ga", 0.1679, 0.8339, 0.0001], ["Ga", 0.0011, 0.0002, 0.0003], ["Ga", 0.1698, 0.3342, 0.9973], ["Ga", 0.3365, 0.6661, 0.0008], ["Ga", 0.3293, 0.1639, 0.005], ["Ga", 0.4974, 0.4952, 0.0005], ["Ga", 0.6657, 0.8349, 0.0007], ["Ga", 0.5022, 0.0053, 0.9998], ["Ga", 0.669, 0.3355, 0.0026], ["Ga", 0.835, 0.6704, 0.9998], ["Ga", 0.8329, 0.1686, 0.0007], ["N", 0.1682, 0.6668, 0.0125], ["N", 0.3338, 0.9977, 0.0152], ["N", 0.1618, 0.1679, 0.0147], ["N", 0.333, 0.4966, 0.0141], ["N", 0.5009, 0.8379, 0.0137], ["N", 0.4996, 0.3321, 0.0153], ["N", 0.6636, 0.6653, 0.0132], ["N", 0.8352, 0.0011, 0.0143], ["N", 0.6677, 0.167, 0.015], ["N", 0.8353, 0.5055, 0.0143], ["N", 0.0018, 0.8347, 0.0139], ["N", 0.0033, 0.3385, 0.0112], ["Ga", 0.1663, 0.6662, 0.0554], ["Ga", 0.3336, 0.9987, 0.0569], ["Ga", 0.1647, 0.1673, 0.0566], ["Ga", 0.3329, 0.4987, 0.0561], ["Ga", 0.5002, 0.8344, 0.0561], ["Ga", 0.5007, 0.334, 0.0571], ["Ga", 0.6663, 0.6663, 0.056], ["Ga", 0.8339, 0.0004, 0.0563], ["Ga", 0.6666, 0.1661, 0.0567], ["Ga", 0.8348, 0.5015, 0.0562], ["Ga", 0.0003, 0.8336, 0.0562], ["Ga", 0.0014, 0.3351, 0.0548], ["N", 0.0, 0.5, 0.0702], ["N", 0.1667, 0.8333, 0.0702], ["N", 0.0, 0.0, 0.0702], ["N", 0.1667, 0.3333, 0.0702], ["N", 0.3333, 0.6667, 0.0702], ["N", 0.3333, 0.1667, 0.0702], ["N", 0.5, 0.5, 0.0702], ["N", 0.6667, 0.8333, 0.0702], ["N", 0.5, 0.0, 0.0702], ["N", 0.6667, 0.3333, 0.0702], ["N", 0.8333, 0.6667, 0.0702], ["N", 0.8333, 0.1667, 0.0702], ["Ga", 0.0, 0.5, 0.1126], ["Ga", 0.1667, 0.8333, 0.1126], ["Ga", 0.0, 0.0, 0.1126], ["Ga", 0.1667, 0.3333, 0.1126], ["Ga", 0.3333, 0.6667, 0.1126], ["Ga", 0.3333, 0.1667, 0.1126], ["Ga", 0.5, 0.5, 0.1126], ["Ga", 0.6667, 0.8333, 0.1126], ["Ga", 0.5, 0.0, 0.1126], ["Ga", 0.6667, 0.3333, 0.1126], ["Ga", 0.8333, 0.6667, 0.1126], ["Ga", 0.8333, 0.1667, 0.1126], ["N", 0.1667, 0.6667, 0.1265], ["N", 0.3333, 1.0, 0.1265], ["N", 0.1667, 0.1667, 0.1265], ["N", 0.3333, 0.5, 0.1265], ["N", 0.5, 0.8333, 0.1265], ["N", 0.5, 0.3333, 0.1265], ["N", 0.6667, 0.6667, 0.1265], ["N", 0.8333, 1.0, 0.1265], ["N", 0.6667, 0.1667, 0.1265], ["N", 0.8333, 0.5, 0.1265], ["N", 0.0, 0.8333, 0.1265], ["N", 1.0, 0.3333, 0.1265], ["Ga", 0.1667, 0.6667, 0.1689], ["Ga", 0.3333, 1.0, 0.1689], ["Ga", 0.1667, 0.1667, 0.1689], ["Ga", 0.3333, 0.5, 0.1689], ["Ga", 0.5, 0.8333, 0.1689], ["Ga", 0.5, 0.3333, 0.1689], ["Ga", 0.6667, 0.6667, 0.1689], ["Ga", 0.8333, 1.0, 0.1689], ["Ga", 0.6667, 0.1667, 0.1689], ["Ga", 0.8333, 0.5, 0.1689], ["Ga", 0.0, 0.8333, 0.1689], ["Ga", 1.0, 0.3333, 0.1689], ["N", 0.0, 0.5, 0.1828], ["N", 0.1667, 0.8333, 0.1828], ["N", 0.0, 0.0, 0.1828], ["N", 0.1667, 0.3333, 0.1828], ["N", 0.3333, 0.6667, 0.1828], ["N", 0.3333, 0.1667, 0.1828], ["N", 0.5, 0.5, 0.1828], ["N", 0.6667, 0.8333, 0.1828], ["N", 0.5, 0.0, 0.1828], ["N", 0.6667, 0.3333, 0.1828], ["N", 0.8333, 0.6667, 0.1828], ["N", 0.8333, 0.1667, 0.1828], ["Ga", 0.0, 0.5, 0.2252], ["Ga", 0.1667, 0.8333, 0.2252], ["Ga", 0.0, 0.0, 0.2252], ["Ga", 0.1667, 0.3333, 0.2252], ["Ga", 0.3333, 0.6667, 0.2252], ["Ga", 0.3333, 0.1667, 0.2252], ["Ga", 0.5, 0.5, 0.2252], ["Ga", 0.6667, 0.8333, 0.2252], ["Ga", 0.5, 0.0, 0.2252], ["Ga", 0.6667, 0.3333, 0.2252], ["Ga", 0.8333, 0.6667, 0.2252], ["Ga", 0.8333, 0.1667, 0.2252], ["N", 0.1667, 0.6667, 0.2391], ["N", 0.3333, 1.0, 0.2391], ["N", 0.1667, 0.1667, 0.2391], ["N", 0.3333, 0.5, 0.2391], ["N", 0.5, 0.8333, 0.2391], ["N", 0.5, 0.3333, 0.2391], ["N", 0.6667, 0.6667, 0.2391], ["N", 0.8333, 1.0, 0.2391], ["N", 0.6667, 0.1667, 0.2391], ["N", 0.8333, 0.5, 0.2391], ["N", 0.0, 0.8333, 0.2391], ["N", 1.0, 0.3333, 0.2391], ["H", 0.3333, 1.0, 0.2612], ["H", 0.1667, 0.1667, 0.2612], ["H", 0.3333, 0.5, 0.2612], ["H", 0.5, 0.8333, 0.2612], ["H", 0.6667, 0.6667, 0.2612], ["H", 0.6667, 0.1667, 0.2612], ["H", 0.8333, 0.5, 0.2612], ["H", 0.0, 0.8333, 0.2612], ["H", 1.0, 0.3333, 0.2612], ["O", 0.8065, 0.3164, 0.916], ["O", 0.6326, 0.2876, 0.7522], ["O", 0.0352, 0.6742, 0.6968], ["O", 0.8085, 0.8372, 0.6938], ["O", 0.638, 0.7791, 0.7504], ["O", 0.8158, 0.1327, 0.6485], ["Al", 0.3966, 0.4695, 0.7503], ["O", 0.7192, 0.9479, 0.8069], ["O", 0.0164, 0.0705, 0.7515], ["O", 0.686, 0.8565, 0.961], ["Al", 0.8437, 0.648, 0.8037], ["O", 0.5406, 0.5074, 0.7291], ["O", 0.335, 0.7852, 0.6982], ["O", 0.8299, 0.6544, 0.6453], ["O", 0.7842, 0.4719, 0.8006], ["O", 0.984, 0.9882, 0.9588], ["O", 0.2893, 0.6279, 0.6508], ["Ti", 0.9639, 0.8141, 0.8723], ["O", 0.6889, 0.3363, 0.9638], ["Al", 0.6375, 0.3016, 0.7161], ["O", 0.1802, 0.8739, 0.9603], ["O", 0.7487, 0.5102, 0.9159], ["O", 0.1386, 0.3121, 0.6451], ["O", 0.3021, 0.3032, 0.7702], ["Ti", 0.5946, 0.7474, 0.7873], ["O", 0.1395, 0.925, 0.8572], ["O", 0.1006, 0.6077, 0.7521], ["Al", 0.6555, 0.3035, 0.7879], ["O", 0.4383, 0.7433, 0.8028], ["Ti", 0.8965, 0.317, 0.8819], ["O", 0.0088, 0.0185, 0.6466], ["Al", 0.1113, 0.6434, 0.7897], ["O", 0.3253, 0.3815, 0.8314], ["O", 0.5897, 0.0848, 0.9013], ["Ti", 0.1442, 0.3014, 0.8377], ["Ti", 0.4597, 0.1568, 0.668], ["O", 0.837, 0.6851, 0.7425], ["O", 0.2882, 0.6995, 0.8595], ["O", 0.7096, 0.5698, 0.6899], ["O", 0.7686, 0.9668, 0.9061], ["Al", 0.1201, 0.6127, 0.6661], ["O", 0.027, 0.32, 0.7405], ["O", 0.1033, 0.1532, 0.8617], ["O", 0.6806, 0.3328, 0.6484], ["O", 0.3784, 0.6535, 0.9632], ["O", 0.0558, 0.1328, 0.6942], ["Ti", 0.8709, 0.9995, 0.6706], ["O", 0.9928, 0.5381, 0.9582], ["Al", 0.4108, 0.1307, 0.8261], ["Al", 0.8751, 0.3959, 0.8197], ["Al", 0.8074, 0.5016, 0.6662], ["O", 0.8063, 0.3851, 0.6971], ["O", 0.1738, 0.7936, 0.6521], ["Al", 0.7031, 0.693, 0.6628], ["O", 0.0077, 0.7287, 0.7856], ["O", 0.3033, 0.1475, 0.9659], ["Ti", 0.1164, 0.8825, 0.8165], ["O", 0.0591, 0.2187, 0.8038], ["Al", 0.3412, 0.0329, 0.9456], ["O", 0.9784, 0.7374, 0.9077], ["Al", 0.9055, 0.5032, 0.9256], ["Al", 0.1579, 0.3269, 0.9212], ["Ti", 0.352, 0.626, 0.6907], ["Al", 0.51, 0.4698, 0.6883], ["Ti", 0.1233, 0.129, 0.7815], ["O", 0.8341, 0.6991, 0.9599], ["O", 0.9302, 0.7135, 0.8382], ["Al", 0.178, 0.5579, 0.8808], ["O", 0.8621, 0.902, 0.8579], ["Ti", 0.6765, 0.5812, 0.9386], ["O", 0.3733, 0.1625, 0.8612], ["Al", 0.6832, 0.0646, 0.8289], ["Ti", 0.393, 0.8197, 0.8318], ["Ti", 0.8278, 0.0039, 0.9446], ["Ti", 0.0493, 0.8818, 0.9335], ["Al", 0.1325, 0.4886, 0.7317], ["O", 0.5087, 0.2903, 0.8072], ["O", 0.826, 0.1096, 0.7028], ["O", 0.2106, 0.3316, 0.9577], ["O", 0.3148, 0.5526, 0.7347], ["Ti", 0.5949, 0.9366, 0.8925], ["O", 0.089, 0.3993, 0.8608], ["O", 0.8276, 0.3811, 0.8559], ["O", 0.4868, 0.0427, 0.6452], ["O", 0.0124, 0.9752, 0.9015], ["Ti", 0.4243, 0.6478, 0.9273], ["O", 0.5971, 0.14, 0.6963], ["Al", 0.3686, 0.2952, 0.9435], ["O", 0.4932, 0.5452, 0.784], ["O", 0.1453, 0.5156, 0.694], ["O", 0.7421, 0.2254, 0.8074], ["O", 0.2289, 0.7974, 0.8102], ["O", 0.9991, 0.9537, 0.804], ["O", 0.7196, 0.8466, 0.6457], ["O", 0.8158, 0.1438, 0.9609], ["O", 0.3036, 0.0437, 0.6887], ["O", 0.3232, 0.3982, 0.6883], ["O", 0.4727, 0.2201, 0.9269], ["O", 0.2534, 0.0603, 0.8048], ["Ti", 0.6275, 0.2097, 0.9351], ["O", 0.0455, 0.4932, 0.8092], ["Al", 0.8369, 0.9005, 0.8203], ["O", 0.2589, 0.5061, 0.9083], ["Ti", 0.7006, 0.6932, 0.7229], ["O", 0.4423, 0.8018, 0.9112], ["O", 0.8285, 0.1365, 0.8587], ["O", 0.0225, 0.5188, 0.8976], ["O", 0.5129, 0.3114, 0.6944], ["O", 0.3369, 0.2055, 0.6461], ["Ti", 0.0142, 0.7087, 0.7352], ["Al", 0.9246, 0.0642, 0.8812], ["Al", 0.4167, 0.3813, 0.8011], ["O", 0.9637, 0.5016, 0.6478], ["O", 0.9918, 0.2174, 0.9068], ["O", 0.5455, 0.5307, 0.6484], ["O", 0.1557, 0.8761, 0.7313], ["O", 0.5351, 0.6641, 0.6904], ["O", 0.2329, 0.9901, 0.9143], ["O", 0.5713, 0.9043, 0.8534], ["Al", 0.9807, 0.1647, 0.7251], ["O", 0.5853, 0.648, 0.9165], ["O", 0.504, 0.4562, 0.9597], ["Ti", 0.2221, 0.8594, 0.6931], ["O", 0.7394, 0.7261, 0.8059], ["Ti", 0.7671, 0.2097, 0.6805], ["Ti", 0.2043, 0.2384, 0.669], ["Ti", 0.2302, 0.1105, 0.8842], ["O", 0.4911, 0.0288, 0.8242], ["O", 0.2723, 0.2639, 0.91], ["O", 0.4939, 0.0379, 0.9598]]}, "definitions": "The barrier for holes is the channel's valence edge less the insulator's, and that for electrons is the insulator's conduction edge less the channel's. By our own rule, the glass's valence edge passes over one filled level for every 20 anions, which in oxides usually puts it 0.2 to 0.7 eV under the highest, and with nitrogen can put it further. Its conduction edge passes over up to as many empty levels that are spread over fewer than ten atoms.", "run_times": ["r²SCAN and HSE06 on the channel's crystal (4 atoms): 11 s on 16 vCPUs (Intel Xeon).", "melt, quench and vibrations of the glass with PET-MAD, 6 runs (110 atoms): 818 to 1,363 s each on 4 vCPUs (Intel Xeon).", "r²SCAN relaxation of the glass in the DFT code, 6 runs (110 atoms): 114 to 442 s each on 16 vCPUs (AMD EPYC, Intel Xeon).", "levels of the glass in the DFT code, once with HSE06 and twice with dielectric-dependent PBE0, 6 runs (110 atoms): 258 to 387 s each on 16 vCPUs (AMD EPYC, Intel Xeon).", "melt and quench of the insulator on the channel with PET-MAD, 10 runs (298 atoms): 894 to 2,779 s each on 16 vCPUs (AMD EPYC, Intel Xeon).", "r²SCAN relaxation of the stack in the DFT code, 10 runs (388 atoms): 297 to 1,218 s each on 16 vCPUs (AMD EPYC, Intel Xeon)."]}